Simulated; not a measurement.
{"formula": "Ca2ZrO4", "space_group": "Pbam", "property": "infrared spectrum", "method": {"name": "r²SCAN, from the harmonic vibrations at Γ and the Born charges", "program": "dft", "known_error": "In our tests of r²SCAN on 200 measured infrared and Raman lines of 41 crystals, half of the frequencies were within 1.6% and nine in ten within 7%, soft ones worst, but no intensity was compared with a measurement."}, "notes": ["By symmetry, the optical modes are 6Ag + 6B1g + 3B2g + 3B3g, seen in Raman spectra alone; 3B1u + 7B2u + 7B3u, seen in infrared spectra alone; and 4Au, seen in neither.", "The lines are at their harmonic, transverse frequencies. Stability away from Γ wasn't calculated. Only some are described one by one, mostly the strongest. Intensities are areas, averaged over directions and for a mole of the formula as it's written. A relative one has the largest as 100, and is null where symmetry forbids the line. Brackets give the direction of the field that is absorbed. Only the main shares of the kinetic energy are given. A line with no motion named may still stretch bonds.", "The remaining notes are on the crystal's structure and ground state.", "The gap in r²SCAN is typically 20 to 30% too narrow, by our tests."], "caution": "The crystal's structure or ground state is in some doubt; see the notes after the results.", "values": {"infrared_active_lines": 17, "strongest_line_cm-1": 286, "its_intensity_km_per_mol": 1979, "total_intensity_km_per_mol": 6203, "highest_polar_longitudinal_frequency_cm-1": 658, "lines": [{"frequency_cm-1": 102, "symmetry": "Au", "relative_intensity": null, "raman_active": false, "kinetic_energy": "Zr 93%"}, {"frequency_cm-1": 144, "symmetry": "B1u (∥ c)", "relative_intensity": 15, "raman_active": false, "kinetic_energy": "Zr 58%, Ca 32%"}, {"frequency_cm-1": 220, "symmetry": "B2u (∥ b)", "relative_intensity": 24, "raman_active": false, "kinetic_energy": "Ca 53%, O 24%, Zr 23%"}, {"frequency_cm-1": 283, "symmetry": "B2u (∥ b)", "relative_intensity": 19, "raman_active": false, "kinetic_energy": "Ca 46%, O 27%, Zr 26%"}, {"frequency_cm-1": 286, "symmetry": "B1u (∥ c)", "relative_intensity": 100, "raman_active": false, "kinetic_energy": "O 73%, Ca 25%", "motion": "stretches Zr–O"}, {"frequency_cm-1": 313, "symmetry": "B3u (∥ a)", "relative_intensity": 31, "raman_active": false, "kinetic_energy": "O 78%, Ca 21%"}, {"frequency_cm-1": 376, "symmetry": "B3u (∥ a)", "relative_intensity": 24, "raman_active": false, "kinetic_energy": "O 64%, Zr 35%"}, {"frequency_cm-1": 385, "symmetry": "B2u (∥ b)", "relative_intensity": 36, "raman_active": false, "kinetic_energy": "O 56%, Ca 22%, Zr 22%", "motion": "stretches Zr–O"}, {"frequency_cm-1": 415, "symmetry": "B3u (∥ a)", "relative_intensity": 28, "raman_active": false, "kinetic_energy": "O 90%", "motion": "stretches Zr–O"}, {"frequency_cm-1": 652, "symmetry": "B1g", "relative_intensity": null, "raman_active": true, "kinetic_energy": "O 95%", "motion": "stretches Zr–O"}], "all_absorbing_lines_cm-1": [109, 144, 154, 159, 220, 248, 283, 286, 313, 376, 377, 385, 402, 415, 461, 498, 605], "their_relative_intensities": [3, 15, 1, 1, 24, 7, 19, 100, 31, 24, 4, 36, 6, 28, 0, 14, 0]}, "structure": {"cell": {"a": 5.716, "b": 9.854, "c": 3.289}, "sites": [["Ca", "4g", 0.0667, 0.3197, 0], ["Zr", "2b", 0, 0, 0.5], ["O", "4g", 0.2293, 0.0439, 0], ["O", "4h", 0.1389, 0.8055, 0.5]], "relaxed_in": "r²SCAN", "starting_structure": "a calculated one from the Open Quantum Materials Database"}, "ground_state": {"method": "r²SCAN", "program": "dft", "energy_above_hull_meV_per_atom": 0, "magnetic_order": "none"}, "notes_on_the_results": {"notes": ["The Born charges, as means over directions and each element's atoms, are 2.39 for Ca, 4.95 for Zr and −2.43 for O.", "The remaining notes are on the crystal's structure and ground state.", "Learned potentials relaxed some other structures of this formula and put them higher, and DFT didn't calculate them, so one may still be lower."]}, "run_times": {"this_property": ["r²SCAN DFPT Γ-point phonons, permittivity and Born charges with their ground state (14 atoms, 60 k-points): 2.1 min on 16 vCPUs (AMD EPYC)."]}}